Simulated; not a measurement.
{"formula": "Tl2CaNiF6", "space_group": "Fm-3m", "property": "magnetic ordering temperature, exchange couplings and magnons", "method": {"name": "r²SCAN+U (U = 2.4 eV on Ni) fit to collinear orders' energies, with a classical Monte Carlo", "program": "The DFT code and UppASD 6.0.2", "known_error": "On oxides and fluorides with a U it was mostly too low, and came within a quarter of the measured ordering temperature for 7 of 9 in our first test but only 1 of 11 in a second, where it gave 0.1 to 2 times the measured one, and it was far too high for a ferromagnetic iodide."}, "notes": ["These values belong to the calculated collinear order, which may well not be the real one, and another order would have others.", "The couplings are from the energies of collinear orders, with the relaxed crystal held. 10 runs were made, in cells of up to 40 atoms. The k-meshes have 16 to 36 points.", "The Curie–Weiss temperature is much rougher than an ordering temperature, and can have the wrong sign where couplings compete.", "A coupling's neighbours are the number of such pairs that an atom of its first site has, on average.", "With the same couplings, quantum spins S would have mean-field and Curie–Weiss temperatures (S + 1)/S times as large as these classical ones.", "With a U the couplings and magnons may still be too strong. Classical spins order too low, which can hide that in the temperature.", "The values leave out spin–orbit coupling.", "The remaining notes are on the crystal's structure and ground state.", "In our tests on five chlorides and bromides, the gap in r²SCAN with a U was up to 1.5 eV too narrow. We have tested no fluoride, whose gap may be several eV too narrow.", "With spin–orbit coupling a gap in r²SCAN+U is usually too narrow, so it needn't be nearer the real one than the gap without.", "r²SCAN+U can choose the wrong magnetic order, or give one to a crystal that really has none."], "caution": "Some of these results are doubtful; see the notes after them.", "values": {"neel_temperature_K": 0.98, "mean_field_temperature_K": 1.3, "curie_weiss_temperature_K": -1.3, "model_keeps_the_order": true, "magnon_bandwidth_meV": 0.35, "mean_spins_with_what_they_induce_μB": {"Ni": 2.0}, "chief_couplings": [{"pair": "Ni–Ni", "distance_Å": 6.02, "neighbours": 12, "spins": "half opposed", "J_meV": 0.0}, {"pair": "Ni–Ni", "distance_Å": 8.51, "neighbours": 6, "spins": "opposed", "J_meV": -0.06}]}, "structure": {"cell": {"a": 8.509}, "sites": [["Tl", "8c", 0.25, 0.25, 0.25], ["Ca", "4a", 0, 0, 0], ["Ni", "4b", 0.5, 0.5, 0.5], ["F", "24e", 0.2629, 0, 0]], "relaxed_in": "r²SCAN+U (U = 2.4 eV on Ni)", "starting_structure": "a calculated one from the Alexandria database"}, "ground_state": {"method": "r²SCAN+U", "program": "dft", "energy_above_hull_meV_per_atom": 13, "magnetic_order": "antiferromagnetic", "kind_of_order_is_decided_in_this_method": false}, "notes_on_the_results": {"notes": ["They are fitted to E = −Σ J e·e over pairs of unit vectors, so a positive J favours parallel spins. There are 2 couplings, out to 8.5 Å, which take in those of longer bonds. The fit misses the energies by 0.00 meV per spin, where those energies span 0.35 meV per spin.", "All of one atom's couplings add up to: Ni +0.34 meV. In such a sum each counts as positive where it favours this order. In the model, parallel spins lie 0.34 meV per spin above this order, with the structure held.", "In the model this order is stable against every small turn, so no spiral, canting or other order lies lower.", "The order's stiffness depends on distant couplings, which stand in for all longer ones, so the Monte Carlo's figure is rough.", "The magnons are from linear spin-wave theory without anisotropy, and long waves travel at 0.26 km/s. But the long waves depend too much on distant couplings for that to be given as a value.", "The remaining notes are on the crystal's structure and ground state.", "The magnetic order is undecided, since the lowest states are too close to rank with confidence.", "The gap depends on the order: in r²SCAN+U and on the same k-points, another state, with a net moment of 2.0 μB per formula unit, has a gap that is 0.12 eV narrower."]}, "run_times": {"this_property": ["r²SCAN+U single point, 6 runs (spin-polarised): from 8 s (20 atoms, 36 k-points) to 59 s (40 atoms, 16 k-points) on 4 vCPUs, summing to 1.8 min.", "r²SCAN+U single point, 4 runs (40 atoms, 16 k-points, spin-polarised): 8 to 23 s each on 16 vCPUs, summing to 68 s.", "UppASD, classical Heisenberg Monte Carlo temperature scan with the model's ground state and spin waves (2 spins and 18 couplings per cell, supercells of some thousands of spins): 19 s on 16 vCPUs (Intel Xeon).", "Together these used 31 vCPU-minutes."]}}